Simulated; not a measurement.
{"formula": "Na2SrOsCl8", "space_group": "P2/m", "property": "Mössbauer parameters", "of": {"nucleus": "189Os"}, "method": {"name": "r²SCAN+rVV10", "program": "dft", "known_error": "These runs use the DFT code's usual PAW data, as the ground state did."}, "notes": ["The parameters are for atoms at rest. Velocities are for the γ ray of 36.2 keV. The coupling is eQVzz, for the ground level's tabulated quadrupole moment Q of +860 mb (Stone, IAEA, INDC(NDS)-0833, 2021).", "The hyperfine field rests on the calculated magnetic order, leaves out its orbital and dipolar parts, which can be as large, and isn't given as a value. It has hardly been tested at this nucleus, and may be several times off.", "The isomer shift is against a source of ¹⁸⁹Ir, from the density at the nucleus by a straight line that is fitted to the measured shifts of 5 sites. So few sites, none of them in an alloy, make the known error itself unsure, and three of them are complex ions, which we calculated in salts of our own choice. We haven't compared this nucleus's calculated couplings with measured ones.", "Spin–orbit coupling is left out, which can move the gradients at and beside Os. In our tests it moved some heavy elements' by next to nothing, and Bi's in Bi₂Se₃ by over half.", "The gradients are those of the magnetic state, whose order, uneven filling of the orbitals or slight distortion can give a site a gradient or an asymmetry that the structure's symmetry forbids.", "The gradient at Os depends on how its open d shell is filled, which spin–orbit coupling, left out here, can change. In our tests on four salts of Fe with nearly degenerate d orbitals, the splittings were mostly 1.6 to 3 times too large.", "The remaining notes are on the crystal's structure and ground state.", "Without a U, the gap in r²SCAN+rVV10 of a compound with moments on an open d shell can be several times too narrow.", "With spin–orbit coupling a gap in r²SCAN+rVV10 is usually too narrow, so it needn't be nearer the real one than the gap without.", "The magnetic orders were compared without spin–orbit coupling, which is strong on Os, and can change which is lowest.", "r²SCAN+rVV10 can choose the wrong magnetic order, or give one to a crystal that really has none."], "caution": "The crystal's structure or ground state is in some doubt; see the notes after the results.", "values": {"sites": {"Os": {"isomer_shift_mm_per_s": 1.07, "quadrupole_coupling_mm_per_s": 21.62, "Vzz_1e21_V_per_m2": 30.4, "asymmetry": 0.06, "Vzz_axis": "towards a neighbouring Cl", "contact_hyperfine_field_T": null}}}, "structure": {"cell": {"a": 6.162, "b": 8.193, "c": 6.221, "beta": 90.14}, "sites": [["Na", "2i", 0, 0.2496, 0], ["Sr", "1g", 0.5, 0, 0.5], ["Os", "1h", 0.5, 0.5, 0.5], ["Cl", "2m", 0.2325, 0, 0.855], ["Cl", "2n", 0.2893, 0.5, 0.8066], ["Cl", "4o", 0.2732, 0.2973, 0.3511]], "relaxed_in": "r²SCAN+rVV10", "starting_structure": "a calculated one from the Alexandria database"}, "ground_state": {"method": "r²SCAN+rVV10", "program": "dft", "energy_above_hull_meV_per_atom": 84, "magnetic_order": "antiferromagnetic"}, "notes_on_the_results": {"notes": ["At Os the calculation gives a contact hyperfine field of size 55.7 T.", "By Löwdin's projections in the DFT code, Os's d orbitals hold 6.35 electrons, and dxy + dx²−y² − (dxz + dyz)/2 − dz² is +0.62, with z along the axis of Vzz. These counts move charge from anions to cations, so they compare only between sites with like neighbours, and to about 0.03 electron. A positive imbalance makes Vzz more positive, but uneven p orbitals, which aren't counted, often outweigh it.", "The remaining notes are on the crystal's structure and ground state.", "By the formula's charges, its Os has four 5d electrons, and in an octahedron spin–orbit coupling usually leaves such an ion with no moment (J = 0). So the real crystal may well have no moments on Os, and no order of them. In our tests K₂OsBr₆ and Ba₂YIrO₆ kept their moments even with the coupling, though both are really non-magnetic (Warzanowski et al., doi:10.1103/PhysRevB.108.125120, 2023; and Hammerath et al., arXiv:1707.06027, 2017)."]}, "run_times": {"this_property": ["r²SCAN+rVV10 single point with electric field gradients (24 atoms, 75 k-points, spin-polarised): 22 s on 16 vCPUs (Intel Xeon).", "r²SCAN+rVV10 single point (24 atoms, 75 k-points, spin-polarised): 78 s on 16 vCPUs (Intel Xeon).", "Together these used 27 vCPU-minutes."]}}